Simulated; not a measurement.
{"title": "I• breaking the last Si–Si back bond of (*Si)SiI₃, on Si(100)-(2×1), with one H on each dimer atom (after 2 HI)", "sort": "a radical's attack on the last back bond", "process": "chemical etching, by neutral molecules or atoms in a vacuum, with no ions, light or solvent", "equation": "(*Si)SiI₃ + I(g) → *Si• + SiI₄(g)", "notation": "A star marks an atom that is bound to the rest of the solid, a dot a dangling bond, and (g) one molecule or atom in the gas.", "surface": "Si(100)-(2×1), with one H on each dimer atom. On the reacting Si atom, I took the place of H. The surface had already been through (*Si)₂(*SiH)SiI + HI(g) → (*Si)₂SiI₂ + *SiH₂. Then came (*Si)₂SiI₂ + HI(g) → (*Si)SiI₃ + *SiH. Each earlier step gave the lowest such product that a search found, whatever its barrier.", "molecules": ["I, iodine atom"], "series": [{"series": "A radical breaks one of a surface atom's bonds (the etchant: I; the atom's end groups: I₃; the atom's bonds to the solid: 1; the atom that the radical attacks: the reacting one; the earlier steps: 2 × HI; the kind of bond: one to the solid)", "what_changes": "the surface and its site", "here": "Si(100)-(2×1), with one H on each dimer atom; site 1; (*Si)SiI₃; bond to *Si (a back bond)"}, {"series": "A radical breaks one of a surface atom's bonds (the etchant: I; the surface: Si(100)-(2×1), with one H on each dimer atom; the site: 1; the atom's end groups at first: I; the atom that the radical attacks: the reacting one; the kind of bond: one to the solid; the earlier steps' gas: HI)", "what_changes": "the number of earlier steps on that atom, and where an atom has unlike bonds the one that breaks", "here": "2, (*Si)SiI₃, bond to *Si (a back bond)"}, {"series": "A radical breaks one of a surface atom's bonds (the etchant: X; the surface: Si(100)-(2×1), with one H on each dimer atom; the site: 1; the bond: to *Si (a back bond); the atom's end groups: X₃; the atom's bonds to the solid: 1; the atom that the radical attacks: the reacting one; the earlier steps: 2 × HX)", "what_changes": "the halogen X", "here": "I"}], "method": {"slab": "The slab was cut from the bulk crystal, with 7 atomic layers and an H-capped back. The lowest 2 layers and their H are held. For this record DFT relaxed all but the 32 held atoms of the slab's 84 (Si₅₆H₂₅I₃), in a periodic cell of 10.87 by 10.87 Å at 90° (1.18 nm²) that is 27.5 Å high.", "dft": "Plane-wave PAW DFT, with a cutoff of 510 eV (around which the plane waves fade out), a 2×2 mesh of k-points shifted from Γ by 0.5 and 0.5 of a step, Gaussian smearing of 0.01 eV and a dipole correction. Each gas is one molecule in a box, at the same cutoff. Structures were converged on r²SCAN+rVV10's own forces, to 0.03 eV/Å unless a doubt says otherwise, by our optimiser, in which a learned potential only chooses the next point. Each energy is then a single point with a search for lower electronic states, magnetic ones included. The values in HSE06-D3(BJ), rev-vdW-DF2 and RPBE are such single points on r²SCAN+rVV10's structures, and not those methods' own minima or saddles. RPBE has no dispersion term, so can put a state that dispersion binds, as it does a large adsorbed molecule, far too high.", "search": "Paths were searched with the potential PET-MAD (PET-MAD-S 1.6, learned from r²SCAN without spin), with D3(BJ) added. From 1 choice of reacting atoms it relaxed 95 poses with the bonds half made, tried to climb from 2 of them to saddles, and drove the bonds from 10 other starts, and found 11 paths, repeats included. 4 of the lowest paths were then tried in DFT. Each saddle has a negative curvature in DFT, and was followed down on both sides. A lower path, or another reaction altogether, may exist. Any barrier between the gas and the path's start wasn't searched for in DFT. Beside those counts, a second search from 21 new starts, with another learned potential, offered DFT one further path. Paths that begin after some other reaction were refused. The lowest product was also sought by a second search, from new starts. In a further try DFT led the etchant to the bond along 5 open lines, which PET-MAD had helped to choose. On a line, one of the etchant's atoms was held near points 0.2 Å apart while the rest relaxed roughly, and was then let go. Saddles were sought freely from the humps of any line that ended as asked. Of 5 starts, 2 gave the step's new bonds with no other change, and 2 took the etchant to another atom or bond. ", "clusters": "A value “on a cluster” is the slab's in HSE06-D3(BJ), plus the named method's less HSE06-D3(BJ)'s on H13I4Si7, which is cut from each structure around the reacting atoms, with H on its 11 cut bonds. A gas is its own cluster. Those runs are the DFT code's, all-electron and scalar-relativistic, with the functionals in x2c-TZVPPall with added diffuse functions, and with no counterpoise correction. Whatever the cluster leaves out, such as most of a molecule's binding by dispersion, stays the hybrid's.", "zero_point_terms": "They are harmonic, from the vibrations of 10 atoms at and around the reacting bonds, with all the others held.", "warnings": "The optimiser's points go through the program's interface for dynamics, which can warn of a trajectory's energy whenever the search jumps to an unrelated structure. A real change of electronic state at a given structure shows against its single point, and is then listed as a doubt."}, "known_errors": ["For five abstractions of H from silanes and germane by H or Br atoms in the gas, whose measured activation energies are 0.03 to 0.22 eV, r²SCAN+rVV10 and HSE06-D3(BJ) gave no barrier, and CCSD(T) on r²SCAN+rVV10's paths was 67% too low, so all missed our mark. The highest step of one atom's removal didn't predict the measured activation energies of eight whole etches of Si and SiO₂, and missed our mark. Three of those, all by halogens or their atoms, had a stage for which no path to a stable product was found, and the other five were off by 0.8 eV on average (about 80%).", "In a random 44 steps with a whole barrier, a harder search from another seed moved that by a mean 0.04 eV (3%), and lowered no highest saddle by over 0.05 eV, but in two it found only a barrier 0.3 or 0.5 eV (5 or 48%) higher. Of eight with a partial or stray path, it lowered one by 1.05 eV (75% of those barriers' mean). Of 11 with no barrier, it gave a saddle in one. ", "Energies are electronic ones, extrapolated to no smearing, with no zero-point, thermal or entropy terms and no spin–orbit coupling. They hold for this slab and coverage, and the slab's size wasn't varied for this case.", "A surface that earlier steps prepared may not be in its lowest form. ", "The earlier steps leave the group in a pit, where its neighbours' new atoms can press on it, and its leaving relieves that strain. ", "A radical's barrier depends on the side from which it comes, and even a harder search can miss the best side. "], "doubts": ["Semilocal DFT spreads an unpaired electron too widely, which usually lowers a radical's barriers, and can remove them.", "Spin–orbit coupling is left out. It lowers a free halogen atom more than a bound one, so energies from the gas are too low, slightly for Cl and most for I.", "This is the flat monohydride, whereas a wafer that was last cleaned in HF is rougher and richer in H.", "Some of these results are doubtful; see the notes after them."], "reacting_bonds": {"mechanism_searched": "The radical binds to the reacting Si atom, and the bond parts. An attack on the bond's other atom is another step.", "site_and_mechanism": "directly", "bonds_to_form": ["Si49–I85"], "bonds_to_break": ["Si49–Si48"]}, "outcome": "One saddle was found on the path. ", "values": [{"quantity": "barrier", "definition": "The energy of the saddle less that of the adsorbed complex. The path itself starts 0.06 eV above the latter, and no barrier between those two was calculated.", "eV": {"r²SCAN+rVV10": 1.18, "HSE06-D3(BJ)": 1.29, "rev-vdW-DF2": 0.9, "RPBE": 0.9, "ωB97M-V on a cluster": null}, "agreement": "The slab's 3 methods with dispersion span 0.39 eV, or 33% of r²SCAN+rVV10's value.", "zero_point_term_to_add_eV": {"r²SCAN+rVV10": -0.04}}, {"quantity": "saddle's energy from the gas", "definition": "The energy of the saddle less that of the reactants apart. It's negative where the saddle lies below the gas's level.", "eV": {"r²SCAN+rVV10": 0.58, "HSE06-D3(BJ)": 0.66, "rev-vdW-DF2": 0.25, "RPBE": 0.78, "ωB97M-V on a cluster": null}, "agreement": "The slab's 3 methods with dispersion agree on the sign, and span 0.41 eV, or 71% of r²SCAN+rVV10's value. RPBE, without dispersion, has the same sign as r²SCAN+rVV10.", "zero_point_term_to_add_eV": {"r²SCAN+rVV10": -0.03}}, {"quantity": "reverse barrier", "definition": "The energy of the saddle less that of the path's end. Each method takes its own largest such value, among the sound states that it calculated, so in RPBE it's from intermediate 1 to the saddle.", "eV": {"r²SCAN+rVV10": 2.14, "HSE06-D3(BJ)": 2.05, "rev-vdW-DF2": 1.73, "RPBE": 2.74, "ωB97M-V on a cluster": null}, "agreement": "The slab's 3 methods with dispersion span 0.41 eV, or 19% of r²SCAN+rVV10's value.", "zero_point_term_to_add_eV": {"r²SCAN+rVV10": -0.03}}, {"quantity": "adsorption energy", "definition": "The energy of the adsorbed complex less that of the reactants apart. It's negative where the gas binds, before it reacts. Only places near the reacting sites were searched.", "eV": {"r²SCAN+rVV10": -0.59, "HSE06-D3(BJ)": -0.63, "rev-vdW-DF2": -0.65, "RPBE": -0.13, "ωB97M-V on a cluster": -0.36}, "agreement": "The slab's 3 methods with dispersion agree on the sign, and span 0.06 eV, or 10% of r²SCAN+rVV10's value. RPBE, without dispersion, has the same sign as r²SCAN+rVV10.", "zero_point_term_to_add_eV": {"r²SCAN+rVV10": 0.01}}, {"quantity": "reaction energy", "definition": "The energy of the products apart less that of the reactants apart. It's negative where the step releases energy. The surface after was relaxed from this path's last intermediate, and may not be in its lowest form.", "eV": {"r²SCAN+rVV10": -1.03, "HSE06-D3(BJ)": -0.52, "rev-vdW-DF2": -0.95, "RPBE": -2.2, "ωB97M-V on a cluster": null}, "agreement": "The slab's 3 methods with dispersion agree on the sign, and span 0.51 eV, or 50% of r²SCAN+rVV10's value. RPBE, without dispersion, has the same sign as r²SCAN+rVV10.", "zero_point_term_to_add_eV": {"r²SCAN+rVV10": 0.0}}, {"quantity": "reaction energy before anything leaves", "definition": "The energy of the path's end less that of the reactants apart.", "eV": {"r²SCAN+rVV10": -1.55, "HSE06-D3(BJ)": -1.39, "rev-vdW-DF2": -1.48, "RPBE": -1.84, "ωB97M-V on a cluster": null}, "agreement": "The slab's 3 methods with dispersion agree on the sign, and span 0.16 eV, or 10% of r²SCAN+rVV10's value. RPBE, without dispersion, has the same sign as r²SCAN+rVV10.", "zero_point_term_to_add_eV": {"r²SCAN+rVV10": 0.01}}, {"quantity": "desorption energy of what leaves", "definition": "The energy of the products apart less that of the path's end. It includes the surface's relaxation afterwards, and no barrier to it was searched for.", "eV": {"r²SCAN+rVV10": 0.52, "HSE06-D3(BJ)": 0.87, "rev-vdW-DF2": 0.53, "RPBE": -0.36, "ωB97M-V on a cluster": null}, "agreement": "The slab's 3 methods with dispersion agree on the sign, and span 0.35 eV, or 67% of r²SCAN+rVV10's value. RPBE, without dispersion, has the opposite sign to r²SCAN+rVV10.", "zero_point_term_to_add_eV": {"r²SCAN+rVV10": -0.01}}], "notes": ["Where two minima follow each other on the path, the saddle between them wasn't located. They can differ in conformation or in bonding.", "A separate search over sites and conformers found no product of this equation alone that lies more than 0.05 eV below this path's.", "ωB97M-V on a cluster gave no energy for the saddle, the path's end, the surface after the step and intermediate 1. A closed shell or a doublet on the cluster can't stand for the slab's spin."], "states": {"about": "All of these are r²SCAN+rVV10's, unless a key names another method. An atom's number is its place in the cell, and a bonded neighbour is any atom within about 1.3 times the sum of the covalent radii, which at a saddle can be a mere contact. Energies count from the surface before the step, with any arriving gas far away. An imaginary wavenumber is from DFT's curvature along a direction that the optimiser's model gave, so its size is a lower limit. Stiff vibrations are the harmonic ones above 1300 cm⁻¹, of the atoms around the reacting bonds alone. Bader's charges are left out where their basins were doubtful, and on a slab with covalent bonds between like atoms, where their signs can mislead. Löwdin's are on another scale, and are too positive by the electrons that their orbitals miss, as their mean shows. Atoms' moments are Hirshfeld's. A slab's gap and edges are those of the whole thin slab at its k-points, surface states and underside included, so they aren't the material's own. Those points omit Γ, so they can overstate even the slab's gap, and serve only to compare states. Where a molecule has no bound empty level, its LUMO is a state of its box. The dipole is the whole cell's, and is positive where its positive end is on top.", "in_order": [{"state": "the surface before the step", "is": "a minimum", "lengths_Å": {"Si49–Si48": 2.45}, "stiff_vibrations_per_cm": [2208], "bonded_neighbours_Å": {"Si48": "Si56 2.37, Si36 2.42, Si33 2.42, Si49 2.45", "Si49": "Si48 2.45, I80 2.46, I83 2.48, I81 2.49"}, "loewdin_charges_e": {"Si48": 0.03, "Si49": 0.37, "mean of all atoms": 0.04}, "gap_eV": {"r²SCAN+rVV10": 1.78, "HSE06-D3(BJ)": 2.22}, "band_edges_from_the_vacuum_eV": {"r²SCAN+rVV10": {"highest_filled": -5.5, "lowest_empty": -3.72}, "HSE06-D3(BJ)": {"highest_filled": -5.76, "lowest_empty": -3.54}}, "dipole_e_Å": -0.12}, {"state": "the arriving gas", "is": "an atom of I", "bonded_neighbours_Å": {"I85": "none"}, "loewdin_charges_e": {"I85": 0.01, "mean of all atoms": 0.01}, "moments_muB": {"molecule": 1.0, "I85": 1.0}}, {"state": "the adsorbed complex", "is": "a minimum off the path, the lowest that was found with the gas whole, which may lie at another site", "energy_eV": -0.59, "lengths_Å": {"I85–H76": 2.02, "I85–Si53": 3.56}, "stiff_vibrations_per_cm": [2213], "bonded_neighbours_Å": {"Si53": "H76 1.62, Si45 2.34, Si44 2.35, Si50 2.39", "H76": "Si53 1.62, I85 2.02", "I85": "H76 2.02"}, "loewdin_charges_e": {"Si53": 0.17, "H76": -0.03, "I85": -0.16, "mean of all atoms": 0.04}, "moments_muB": {"cell": 1.0, "I85": 0.51, "Si53": 0.19}, "gap_eV": {"r²SCAN+rVV10": 0.59, "HSE06-D3(BJ)": 1.03}, "dipole_e_Å": -0.36, "other_bonds_since_the_reactants": "H76–I85 formed"}, {"state": "the path's start", "is": "a minimum", "energy_eV": -0.53, "lengths_Å": {"Si49–I85": 5.12, "Si49–Si48": 2.46}, "other_bonds_since_the_reactants": "I83–I85 formed"}, {"state": "the saddle", "is": "a saddle", "energy_eV": 0.58, "lengths_Å": {"Si49–I85": 2.68, "Si49–Si48": 3.1}, "angles_deg": {"Si48–Si49–I85": 87}, "imaginary_wavenumber_per_cm": 110, "stiff_vibrations_per_cm": [2203], "bonded_neighbours_Å": {"Si48": "Si56 2.38, Si36 2.40, Si33 2.44", "Si49": "I80 2.49, I83 2.55, I81 2.60, I85 2.68", "I85": "Si49 2.68"}, "loewdin_charges_e": {"Si48": 0.03, "Si49": 0.33, "I85": -0.07, "mean of all atoms": 0.04}, "gap_eV": {"r²SCAN+rVV10": 0.0, "HSE06-D3(BJ)": 0.0}, "dipole_e_Å": -0.52}, {"state": "intermediate 1", "is": "a point with small forces, and perhaps no true minimum", "energy_eV": -1.48, "lengths_Å": {"Si49–I85": 2.44, "Si49–Si48": 5.48}, "stiff_vibrations_per_cm": [2162], "bonded_neighbours_Å": {"Si48": "Si36 2.33, Si56 2.34, Si33 2.35", "Si49": "I81 2.44, I83 2.44, I80 2.44, I85 2.44", "I85": "Si49 2.44"}, "loewdin_charges_e": {"Si48": 0.0, "Si49": 0.49, "I85": -0.02, "mean of all atoms": 0.04}, "moments_muB": {"cell": 1.0, "Si48": 0.53}, "gap_eV": {"r²SCAN+rVV10": 0.91, "HSE06-D3(BJ)": 1.24}, "dipole_e_Å": 0.08}, {"state": "the path's end", "is": "a minimum", "energy_eV": -1.55, "lengths_Å": {"Si49–I85": 2.44, "Si49–Si48": 5.9}, "stiff_vibrations_per_cm": [2148], "bonded_neighbours_Å": {"Si48": "Si36 2.33, Si56 2.34, Si33 2.35", "Si49": "I81 2.44, I83 2.44, I85 2.44, I80 2.44", "I85": "Si49 2.44"}, "loewdin_charges_e": {"Si48": 0.0, "Si49": 0.48, "I85": -0.04, "mean of all atoms": 0.04}, "moments_muB": {"cell": -1.0, "Si48": -0.53}, "gap_eV": {"r²SCAN+rVV10": 0.91, "HSE06-D3(BJ)": 1.24}, "dipole_e_Å": 0.05}, {"state": "the surface after the step", "is": "a minimum", "stiff_vibrations_per_cm": [2161], "bonded_neighbours_Å": {"Si48": "Si36 2.33, Si56 2.34, Si33 2.35"}, "loewdin_charges_e": {"Si48": 0.01, "mean of all atoms": 0.04}, "moments_muB": {"cell": 1.0, "Si48": 0.54}, "gap_eV": {"r²SCAN+rVV10": 0.93, "HSE06-D3(BJ)": 1.25}, "band_edges_from_the_vacuum_eV": {"r²SCAN+rVV10": {"highest_filled": -4.83, "lowest_empty": -3.9}, "HSE06-D3(BJ)": {"highest_filled": -5.01, "lowest_empty": -3.76}}, "dipole_e_Å": 0.04}, {"state": "the leaving gas", "is": "a molecule of SiI₄", "lengths_Å": {"Si49–I85": 2.44}, "bonded_neighbours_Å": {"Si49": "I83 2.44, I85 2.44, I81 2.44, I80 2.44", "I85": "Si49 2.44"}, "loewdin_charges_e": {"Si49": 0.5, "I85": -0.05, "mean of all atoms": 0.06}, "homo_lumo_gap_eV": {"r²SCAN+rVV10": 3.63, "HSE06-D3(BJ)": 4.26}}]}, "structures": {"about": "Positions in Å of the reacting groups and the atoms that hold them, with the vacuum along +z. The minima and saddles are r²SCAN+rVV10's. The slab is periodic in its plane, so two bonded atoms may be printed a cell apart.", "the path's start": "Si33 -0.02 5.42 12.58; Si36 2.75 2.80 12.42; Si48 1.30 3.95 13.97; Si49 1.69 4.76 16.26; Si56 0.42 1.99 14.96; I80 -0.56 5.09 17.18; I81 2.70 3.10 17.80; I83 2.71 6.99 16.89; I85 1.55 9.12 18.95", "the saddle": "Si33 0.04 5.42 12.64; Si36 2.72 2.80 12.44; Si48 1.42 4.00 14.06; Si49 2.21 4.86 16.93; Si56 0.42 2.06 15.01; I80 -0.04 5.07 17.98; I81 2.67 2.40 17.67; I83 4.15 5.61 18.40; I85 2.13 7.39 16.06", "the path's end": "Si33 -0.02 5.45 12.46; Si36 2.75 2.75 12.28; Si48 1.34 3.97 13.68; Si49 3.03 6.37 18.80; Si56 0.48 2.20 14.93; I80 1.58 4.95 17.44; I81 2.33 6.28 21.13; I83 2.88 8.65 17.97; I85 5.33 5.56 18.61"}, "notes_on_the_results": {"doubts": ["By the path's start, I83–I85 formed too. The equation doesn't show that, and the energies include it.", "One of the potential's lowest adsorbed complexes reacted as DFT relaxed it, by this step or another, so there may be a way with no barrier.", "In the saddle the total moment doesn't fit the number of electrons, since levels are partly filled over the k-points. That is no true spin state of one reacting site."]}, "run_times": ["r²SCAN+rVV10 relaxation, with the learned potential PET-MAD choosing the steps, 18 runs (80 to 85 atoms): 21 to 740 s each on 16 vCPUs (AMD EPYC, AMD EPYC 9755, Intel Xeon).", "r²SCAN+rVV10 single point, with a search for lower electronic states, 27 runs (80 to 85 atoms): 43 to 292 s each on 16 vCPUs (AMD EPYC, AMD EPYC 9755, Intel Xeon).", "search for the lowest product with the learned potential PET-MAD and D3(BJ), 3 runs (82 to 85 atoms): 95 to 295 s each on 16 vCPUs (AMD EPYC).", "r²SCAN+rVV10 relaxation of a molecule in the DFT code, with the learned potential PET-MAD choosing the steps, 5 runs (1 to 5 atoms): 13 to 49 s each on 8 vCPUs (AMD EPYC, Intel Xeon).", "r²SCAN+rVV10 single point of a molecule in the DFT code, with a search for lower electronic states, 5 runs (1 to 5 atoms): 13 to 74 s each on 8 vCPUs (AMD EPYC, Intel Xeon).", "relaxations with the learned potential PET-MAD and D3(BJ) (84 atoms): 192 s on 8 vCPUs (AMD EPYC).", "search for the step's paths with the learned potential PET-MAD and D3(BJ) (85 atoms): 462 s on 16 vCPUs (AMD EPYC).", "starts for a second search with the learned potential PET-MAD and D3(BJ) (85 atoms): 151 s on 8 vCPUs (AMD EPYC).", "searches for saddles and their ends with a learned potential, and not DFT (85 atoms): 35 s on one shared H100.", "single points on a second search's paths with the learned potential PET-MAD and D3(BJ) (85 atoms): 43 s on 4 vCPUs (AMD EPYC).", "r²SCAN+rVV10 search for saddles and their ends in the DFT code, with the learned potential PET-MAD choosing the steps (85 atoms): 8,175 s on 16 vCPUs (AMD EPYC).", "first guesses at the step's saddles with the learned potential PET-MAD and D3(BJ) (85 atoms): 159 s on 16 vCPUs (AMD EPYC).", "relaxations with a learned potential, and not DFT (80 atoms): 12 s on one shared H100.", "checks of the proposed structures with the learned potential PET-MAD and D3(BJ) (85 atoms): 34 s on 8 vCPUs (AMD EPYC).", "rev-vdW-DF2 single point of a molecule in the DFT code, with a search for lower electronic states, 2 runs (1 to 5 atoms): 20 to 57 s each on 8 vCPUs (AMD EPYC).", "RPBE single point of a molecule in the DFT code, with a search for lower electronic states, 2 runs (1 to 5 atoms): 13 to 26 s each on 8 vCPUs (AMD EPYC).", "HSE06-D3(BJ) single point of a molecule in the DFT code, with a search for lower electronic states, 2 runs (1 to 5 atoms): 31 to 38 s each on 8 vCPUs (AMD EPYC).", "rev-vdW-DF2 single point, with a search for lower electronic states, 2 runs (84 to 85 atoms): 45 to 89 s each on 16 vCPUs (AMD EPYC, Intel Xeon 6975P-C).", "RPBE single point, with a search for lower electronic states, 2 runs (84 to 85 atoms): 44 to 91 s each on 16 vCPUs (AMD EPYC, Intel Xeon 6975P-C).", "HSE06-D3(BJ) single point, with a search for lower electronic states (84 atoms): 17 s on one H200.", "rev-vdW-DF2 single points on 6 structures in the DFT code, with a search for lower electronic states (85 atoms): 547 s on 16 vCPUs (AMD EPYC).", "RPBE single points on 6 structures in the DFT code, with a search for lower electronic states (85 atoms): 420 s on 16 vCPUs (AMD EPYC).", "HSE06-D3(BJ) single points on 6 structures in the DFT code, with a search for lower electronic states (85 atoms): 92 s on one H100.", "r²SCAN+rVV10 force constants by finite differences in the DFT code, 12 runs (80 to 85 atoms): 299 to 1,365 s each on 16 vCPUs (AMD EPYC, Intel Xeon 6975P-C).", "r²SCAN+rVV10 force constants by finite differences in the DFT code, 2 runs (1 to 5 atoms): 93 to 100 s each on 8 vCPUs (AMD EPYC).", "search for open lines to the bond with the learned potential PET-MAD and D3(BJ) (85 atoms): 367 s on 16 vCPUs (AMD EPYC).", "r²SCAN+rVV10 search for a direct attack in the DFT code, with the learned potential PET-MAD choosing the steps, 5 runs (85 atoms): 1,127 to 5,669 s each on 16 vCPUs (AMD EPYC, Intel Xeon).", "r²SCAN+rVV10 search for a saddle and its ends in the DFT code, with the learned potential PET-MAD choosing the steps (85 atoms): 1,904 s on 16 vCPUs (AMD EPYC 9755).", "rev-vdW-DF2 single points on 4 structures in the DFT code, with a search for lower electronic states (85 atoms): 260 s on 16 vCPUs (AMD EPYC).", "RPBE single points on 4 structures in the DFT code, with a search for lower electronic states (85 atoms): 202 s on 16 vCPUs (AMD EPYC).", "HSE06-D3(BJ) single points on 4 structures in the DFT code, with a search for lower electronic states (85 atoms): 90 s on one H100.", "HSE06-D3(BJ) single point, with a search for lower electronic states (85 atoms): 23 s on one H100.", "single points of a molecule or a capped cluster in HSE06-D3(BJ), ωB97M-V, r²SCAN+rVV10, in a triple-zeta basis, in the DFT code, 4 runs (1 to 24 atoms): 7 to 117 s each on 8 vCPUs (AMD EPYC)."]}